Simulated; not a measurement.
{"film": "amorphous Ga–Zn oxide (Ga:Zn = 2:1)", "defect": "one H in an oxygen vacancy", "series": "Single H atoms in oxygen vacancies in amorphous Ga–Zn oxide (Ga:Zn = 2:1), from site to site", "method": "Plane-wave PAW DFT in our DFT code, at the one k-point (¼, ¼, ¼) and at the film's own fixed lattice. r²SCAN found the structures, with the middle of a smooth cutoff at 330 eV in the searches and then at 540 eV. HSE06, DD-PBE0 and HISS are single points at those structures, at 510 eV. DD-PBE0 has 1/ε∞ = 0.313 of exact exchange, by the film's calculated ε∞, and HISS is a double range-separated hybrid. An even number of electrons was relaxed without spin, and then tested for a lower magnetic state in r²SCAN, but in the hybrids only at saddles with a narrow gap. \"HSE06, relaxed\" is no single point, but has each structure converged again in HSE06. At each charge DFT relaxed starting structures about the site, and for a full shell that stayed there a learned potential proposed more. The lowest form at the site was taken, which needn't be the lowest in the cell. Where hops were searched, it then settled, step by step, into any lower minimum that it reaches with its electrons kept, either over less than 0.2 eV or, if that minimum is no hop away, by a way no higher than its lowest hop. Values are for the settled form unless they say otherwise. Only forms with the H on metal were searched, and a hydroxyl beside trapped electrons may lie lower. Further electrons count as the defect's if a metal within 4.2 Å of the H has a good share of them, so their trap may be a new bond beside it. Some starts at −1 moved metals or an O by 1 to 3 Å to make room for one, and how fast such a form arises is unknown. The learned potential followed up only the first round of those starts, and only where that gave a new or lower form. A formation energy has the Fermi level at the conduction edge, counts O from ½O₂ and H from ½H₂ at rest, and has Kumagai and Oba's correction for a charge's images. A level (q/q′) is the Fermi level at which those charges tie. Levels are counted from the same method's conduction edge in the perfect cell, with its atoms at rest, so a negative one is in the gap and a positive one in the band. That edge is at Γ, from a 2×2×2 mesh. Electrons that spread over more than a quarter of the atoms are the band's, and give no value. Atoms' shares and charges, lengths and harmonic wavenumbers are r²SCAN's. A free energy adds the ideal gas and three modes for each atom that comes or goes, and no other change in the film's vibrations or edges. To see whether the glass itself had relaxed, each full shell's form was undone, with any missing O put back in the best of up to 25 holes. A form one hop away wasn't, and may include such a gain. It's the end of one of the lowest few hops, and others may end lower. In, Ga and Zn count as bonded to O within 2.65, 2.35 and 2.5 Å, and to H within 2.45, 2.2 and 2.25. A bond to O is broken or made if it passes that by 0.15 Å on both sides. Coordinates are in Å from the O, the vacant site, the H or the middle of two H.", "film's_making": "The film is modelled by 8 cubic, periodic and stoichiometric cells of 168 atoms, with no surface and no hydrogen of their own. A learned potential cooled each from a melt, at 10 K/ps from 1,900 to 700 K, at no pressure. r²SCAN relaxed the cells to zero pressure, though a cube keeps a shear stress of about 1 GPa, and aged them: it put a vacancy (neutral, and +2) or a proton at each O, or a hydride beside each metal atom, relaxed, undid that and relaxed again, and kept any form that was over 0.04 eV lower with no O–O or metal–metal bond. A wider search can still find lower ones. A sputtered or ALD film isn't made so, and its structure may differ.", "known_errors": "At 34 sites r²SCAN's search was repeated with twice the effort and another seed. Of their 60 forms, 49 kept their energy within 0.05 eV. Seven came out lower, by up to 0.4 eV (about 30% of r²SCAN's gap), and four higher, by up to 0.75. Forms in five compositions were relaxed again in cells eight times as large, in r²SCAN at the lower cutoff and with no new search. Some bare vacancies then gave their electrons to the band, and fell by 0.4 to 1.5 eV (30% of r²SCAN's gap or more), so the small cell can hold forms that a film wouldn't. They were all three neutral ones whose filled level lay within 0.3 eV of the conduction edge, three of 13 from there to 0.7, and seven of nine at +1 within 0.6, but none of 13 deeper forms. With electrons kept at the defect, 39 levels moved by 0.05 eV (root mean square; 4% of that gap), and 81 formation energies by 0.06, but 20 others, in which more than five atoms move over 0.5 Å, by 0.18 (15%). At the same structures, 16 r²SCAN levels differed in VASP by 0.04 eV, and 40 formation energies by 0.07 (root mean squares; 3 and 5% of the gap). From each method's conduction edge, 29 levels lay on average 0.57 eV higher in r²SCAN than in the RPA with G₀W₀'s edge, and 0.40 higher in HSE06 (19 and 14% of G₀W₀'s gap). DD-PBE0's and HISS's differed from the RPA's by 2 and 5% of it (root mean squares), though their gaps are 17% wider. Those tests were made before starts that rearrange the film were added at −1. With about twice the starts, that form's energy then stayed within 0.05 eV at 11 of 16 sites, fell at two, by up to 0.7 eV (about half of r²SCAN's gap), and rose at three, by up to 0.5. In cells eight times as large, 20 forms with two electrons trapped beside one H were relaxed again too. Five of the nine whose filled level lay over r²SCAN's conduction edge or within 0.3 eV of it gave them to the band, but none of 11 deeper ones. With their electrons kept, their levels moved by 0.05 eV (root mean square; 3% of r²SCAN's gap). ", "lab_check": "We found no measured thermodynamic level or formation energy of this defect in an amorphous film, so those and their trends with composition are unchecked. In crystalline ZnO, r²SCAN makes H on an O site a shallow donor, as is observed. Five of hydrogen's harmonic wavenumbers in crystalline ZnO and In₂O₃ were 5.3% from measured ones in r²SCAN (root mean square, with the stretches' anharmonicity taken out), which just misses our bar of 5%. This defect's two were 8% low and 5% high. HSE06's gap of amorphous InGaZnO₄ is 21% under measured ones, and DD-PBE0's and HISS's are 8 to 9% over.", "cell": {"atoms": "Ga48 Zn24 O96", "side_Å": 12.8, "film's_density_g/cm³": 5.08}, "site": "cell 4, site 160 (Ga2Zn), an O that was chosen at random, apart from its cell's others", "that_O_in_the_perfect_film": {"its_metals_(and_how_many_O_each_has)": "Ga at 1.82 Å (4 O), Ga at 1.84 Å (4 O), Zn at 2.05 Å (4 O)", "Bader_charge_e": -1.32, "electron's_potential_energy_over_the_mean_at_O_eV": 0.19, "atoms_within_3.5_Å_xyz": "O 0.00 0.00 0.00; Ga 0.32 1.43 -1.07; Ga 0.94 -0.93 1.28; Zn -2.01 -0.38 0.18; O 2.71 -0.67 0.78; O -0.13 2.90 0.06; O 0.31 -2.65 1.16; O -1.95 -0.84 2.05; O -2.64 1.35 -0.50; O 2.11 1.65 -1.62; O -0.66 1.82 -2.51; O -2.36 -2.06 -0.68; O 0.78 -0.66 3.12"}, "cell's_gap_eV": {"r²SCAN": 1.93, "HSE06": 3.16, "DD-PBE0": 4.5, "HISS": 4.12, "HSE06, relaxed": 3.23}, "calculated_static_permittivity_in_the_correction": 10.4, "charges": [{"charge": "+1", "starting_structures": "29", "hydrogen_is": "H on metal", "hydrogen": [{"nearest_O_Å": 2.639, "its_metals": "Ga at 1.56 Å (3 O), Zn at 2.24 Å (3 O)", "Bader_charge_e": -0.41}], "from_the_chosen_site_Å": 0.58, "film's_change": {"furthest_move": "O by 1.48 Å", "move_over_0.5_Å": "2 O, 2 Ga and 2 Zn", "bonds_broken": "1 Ga–O and 2 Zn–O", "bonds_made": "2 Ga–O"}, "atoms_within_3.5_Å_xyz": "H 0.00 0.00 0.00; Ga 0.80 -1.06 0.83; Zn -2.12 -0.62 -0.36; O -0.67 0.30 -2.53; O -0.25 2.62 -0.61; O -2.00 -1.02 1.52; O 2.59 -0.97 0.31; O 0.16 -2.77 0.58; Ga 0.29 1.79 -2.22; O 0.70 -0.89 2.69; O -2.77 1.08 -0.98; Ga 1.05 2.86 0.83; O 0.67 2.02 2.41; O 2.11 1.32 -2.18; Ga -2.13 2.65 -0.28", "H's_wavenumbers_cm⁻¹": [1892, 716, 582], "formation_energy_eV": {"r²SCAN": 3.32, "HSE06": 3.36, "DD-PBE0": 3.9, "HISS": 3.77, "HSE06, relaxed": 3.39}, "of_which_the_images'_correction_in_r²SCAN_eV": 0.15, "to_add_for_a_free_energy_eV": {"note": "Those two gases can't be in equilibrium together. In H₂, water sets a far lower potential for O, which wasn't calculated."}}, {"charge": "0", "starting_structures": "12, of which 1 trapped their charge elsewhere in the film and 2 gave electrons to the conduction band", "hydrogen_is": "H on metal", "hydrogen": [{"nearest_O_Å": 2.691, "its_metals": "Ga at 1.59 Å (3 O)", "Bader_charge_e": -0.42}], "trapped_electrons": {"of_the_highest_filled_level": "Ga with 3 O has 36% (and gains 0.56 e), Ga with 3 O has 5% (and gains 0.24 e)", "closest_of_those_metals": "Ga–Ga at 3.68 Å, against 3.39 in the perfect film"}, "from_the_chosen_site_Å": 0.4, "film's_change": {"furthest_move": "O by 0.71 Å", "move_over_0.5_Å": "1 O", "bonds_made": "1 Zn–O"}, "trapped_electrons'_Kohn–Sham_level_eV": {"r²SCAN": -0.18, "HSE06": -0.73, "DD-PBE0": -1.86, "HISS": -1.28, "HSE06, relaxed": -0.8}, "formation_energy_eV": {"r²SCAN": 4.74, "HSE06": 4.71, "DD-PBE0": 4.81, "HISS": 5.08, "HSE06, relaxed": 4.71}}, {"charge": "−1", "starting_structures": "99, of which 13 gave electrons to the conduction band, 6 trapped their charge elsewhere in the film and 10 went to another place or bonding", "hydrogen_is": "H on metal", "hydrogen": [{"nearest_O_Å": 2.653, "its_metals": "Ga at 1.58 Å (3 O), Zn at 1.94 Å (3 O)", "Bader_charge_e": -0.41}], "trapped_electrons": {"of_the_highest_filled_level": "Ga with 3 O has 16% (and gains 0.62 e), Ga with 3 O has 15% (and gains 0.57 e), Zn with 3 O has 7% (and gains 0.14 e)", "closest_of_those_metals": "Ga–Ga at 2.57 Å, against 3.31 in the perfect film"}, "from_the_chosen_site_Å": 0.25, "film's_change": {"furthest_move": "O by 1.61 Å", "move_over_0.5_Å": "5 O, 3 Ga and 2 Zn", "bonds_broken": "3 Ga–O and 1 Zn–O", "bonds_made": "4 Ga–O and 1 Zn–O"}, "atoms_within_3.5_Å_xyz": "H 0.00 0.00 0.00; Ga 0.86 -0.82 1.04; Zn -1.93 -0.16 -0.07; O -0.64 0.93 -2.40; O -1.98 -0.71 1.79; O 2.65 -0.62 0.56; O 0.35 -2.60 0.96; O -0.46 2.41 1.42; O 0.74 -0.36 2.86; O -2.28 -1.90 -0.89; O -2.64 1.53 -0.63; Ga 0.29 2.47 -2.20; O 2.07 1.84 -1.93; Zn -1.48 -2.58 1.68", "H's_wavenumbers_cm⁻¹": [1808, 852, 613], "trapped_electrons'_Kohn–Sham_level_eV": {"r²SCAN": -1.42, "HSE06": -2.19, "DD-PBE0": -3.37, "HISS": -2.81, "HSE06, relaxed": -2.19}, "formation_energy_eV": {"r²SCAN": 4.67, "HSE06": 4.35, "DD-PBE0": 3.98, "HISS": 4.56, "HSE06, relaxed": 4.32}, "of_which_the_images'_correction_in_r²SCAN_eV": 0.12, "to_add_for_a_free_energy_eV": {"note": "Those two gases can't be in equilibrium together. In H₂, water sets a far lower potential for O, which wasn't calculated."}}], "level_(+1/−1)_from_the_conduction_edge_eV": {"r²SCAN": 0.68, "HSE06": 0.49, "DD-PBE0": 0.04, "HISS": 0.4, "HSE06, relaxed": 0.47}, "stable_charge_at_the_conduction_edge,_before_any_hop": {"r²SCAN": "+1", "HSE06": "+1", "DD-PBE0": "+1", "HISS": "+1", "HSE06, relaxed": "+1"}, "those_methods_agree_on_it": true, "formation_energy_of_this_site's_vacancy_with_no_H,_before_any_settling_elsewhere,_by_charge_eV": {"+2": {"r²SCAN": 3.93, "HSE06": 4.24, "DD-PBE0": 5.38, "HISS": 5.25, "HSE06, relaxed": 4.31}, "0": {"r²SCAN": 3.74, "HSE06": 3.5, "DD-PBE0": 3.59, "HISS": 3.77, "HSE06, relaxed": 3.51}}, "energy_of_filling_it_from_H₂,_for_each_H,_with_electrons_at_the_conduction_edge_eV": {"from charge 0 to +1": {"r²SCAN": -0.42, "HSE06": -0.14, "DD-PBE0": 0.31, "HISS": 0.0, "HSE06, relaxed": -0.12}, "from charge +2 to +1": {"r²SCAN": -0.62, "HSE06": -0.87, "DD-PBE0": -1.48, "HISS": -1.48, "HSE06, relaxed": -0.92}}, "notes": ["At charge 0, in r²SCAN, the highest filled level lies over the conduction edge or within 0.6 eV of it, so in a larger cell the band may take its electrons.", "At charge −1, a start whose charge was trapped further off, and so doesn't count as this defect's, lay 1.1 eV lower in the search.", "At charge −1, a start in which the vacancy or its H went to another place or bonding lay 0.3 eV lower in the search.", "At charge −1, the film doesn't go back once the defect is undone, but in r²SCAN stays 0.59 eV over where it began."], "note_on_the_runs": "A run of rough relaxations has up to four, with the time of all and the steps of the longest.", "run_times": ["rough r²SCAN relaxations of a search, in our DFT code, 77 runs (168 atoms): 90 to 2,158 s each on 4 vCPUs (AMD EPYC, AMD EPYC 9755, Intel Xeon).", "relaxations with a learned potential, and not DFT, 2 runs (168 atoms): 6 to 7 s each on one shared H100.", "r²SCAN relaxation and single point, in our DFT code, 6 runs (168 atoms): 212 to 645 s each on 8 vCPUs (AMD EPYC, AMD EPYC 9755, Intel Xeon).", "single points in HSE06, DD-PBE0, HISS, with the search for lower states, in our DFT code, 4 runs (168 atoms): 37 to 87 s each on one H100.", "HSE06 relaxation and single point, in our DFT code, 4 runs (168 atoms): 22 to 40 s each on one H100.", "r²SCAN force constants by finite differences, in our DFT code, 3 runs (168 atoms): 164 to 337 s each on 8 vCPUs (AMD EPYC, AMD EPYC 9755).", "the molecule O₂ in each method, in our DFT code (2 atoms): 43 s on one H200.", "the molecule H₂ in each method, in our DFT code (2 atoms): 56 s on one H200.", "rough r²SCAN relaxations of a search, in our DFT code (168 atoms): 7 s on one H200.", "r²SCAN relaxation and single point, in our DFT code (168 atoms): 10 s on one H200.", "single points in HSE06, DD-PBE0, HISS, with the search for lower states, in our DFT code (168 atoms): 38 s on one H200.", "HSE06 relaxation and single point, in our DFT code (168 atoms): 18 s on one H200.", "single points in r²SCAN, HSE06, DD-PBE0, HISS, with the search for lower states, in our DFT code (168 atoms): 110 s on one H200.", "single points in HSE06, with the search for lower states, in our DFT code (168 atoms): 33 s on one H200."]}